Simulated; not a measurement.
{"formula": "RbTi2Br9", "space_group": "P2/c", "property": "point defect", "of": {"defect": "interstitial Rb"}, "method": {"name": "r²SCAN+rVV10 supercell at one k-point, searched from several starting structures in PBEsol, corrected for its size, and set against HSE06's band edges", "program": "VASP 6.6.1, with our DFT code for the band edges and the permittivity, and pydefect 0.10.1 for the correction"}, "notes": ["Charges from +1 to −1 were calculated, in a supercell of 48 atoms whose images lie 11.6 Å apart. There, at one mean-value k-point, away from Γ, VASP relaxed four defect structures with PBEsol, and then, with r²SCAN+rVV10, the best at each charge that the defect held. A relaxation stops, often at its first step in the second functional, once it is predicted to gain under 4 meV more in the first or 8 meV in the second, and that gain is counted. One that runs out of steps may have up to 50 meV left. The size correction (after Kumagai and Oba) uses a static permittivity of 6.6 to 10.7 by axis.", "Only its likeliest places were calculated, so a lower one may have been missed.", "The remaining notes are on the crystal's structure and ground state.", "The gap of a halide in r²SCAN+rVV10 is typically 25 to 35% too narrow, by our tests."], "caution": "Some of these results are doubtful; see the notes after them.", "values": {"stable_charges": null, "transition_levels": null, "formation_energy_with_fermi_level_at_valence_band_top_eV": null, "formation_energy_with_fermi_level_in_mid_gap_eV": null}, "structure": {"cell": {"a": 9.571, "b": 6.518, "c": 12.564, "beta": 113.09}, "sites": [["Rb", "2e", 0, 0.0856, 0.25], ["Ti", "4g", 0.3233, 0.245, 0.6321], ["Br", "2f", 0.5, 0.4571, 0.25], ["Br", "4g", 0.1067, 0.3985, 0.6534], ["Br", "4g", 0.2036, 0.0782, 0.0553], ["Br", "4g", 0.2944, 0.4022, 0.4541], ["Br", "4g", 0.4112, 0.0904, 0.8443]], "relaxed_in": "r²SCAN+rVV10", "starting_structure": "a guess, made by putting other elements into another crystal's structure, and relaxing or resizing it with learned potentials"}, "ground_state": {"method": "r²SCAN+rVV10", "program": "our DFT code", "energy_above_hull_meV_per_atom": 5, "magnetic_order": "none"}, "notes_on_the_results": {"notes": ["The band edges are HSE06's, by our DFT code, 2.7 eV apart. Aligned by the mean electrostatic potential, HSE06's valence-band top lies 0.44 eV below r²SCAN+rVV10's, and its conduction-band bottom 0.43 eV above r²SCAN+rVV10's, whose gap is 1.82 eV with the supercell's settings. Unless it is said below, a deep level stays put while those edges move, so its depth changes by that edge's shift.", "The defect's levels aren't settled, since at a charge of +1 and −1 the whole cell rearranged. Started from the same rearrangement, the perfect supercell gains nothing that matters in PBEsol, so the rearrangement is the defect's own, and reaches too far for this cell.", "These further numbers aren't settled. States at a charge of +1 and −1 aren't counted, since the whole cell rearranged. If they are counted, then by r²SCAN+rVV10's own states, at +1 and −1, (+1/−1) lies 0.03 eV below the conduction-band bottom. A carrier in a wide orbital is counted from its band edge there, and moves with it from r²SCAN to HSE06. The energy of so spread an electron depends on the cell. At its one k-point, the perfect crystal's lowest empty level lies 0.02 eV above the conduction-band bottom. The formation energy in mid-gap is then 1.00 eV, under the conditions of growth that favour the defect most."], "on_the_method": {"known_error": "This sort of defect wasn't checked systematically, but donors' levels deeper than 0.1 eV were 0.4 eV from measured ones on average, and anion vacancies' 0.6 eV; formation energies were 0.5 eV off for Schottky and Frenkel pairs, nearly all in halides, and a like calculation of neutral oxygen vacancies was 0.8 eV off."}}, "run_times": {"this_property": ["Our DFT code, r²SCAN single point (24 atoms, 12 k-points): 10 s on 4 vCPUs (Intel Xeon).", "Our DFT code, r²SCAN single point (24 atoms, 60 k-points): 14 s on 16 vCPUs (Intel Xeon).", "Our DFT code, r²SCAN single point with band energies, 4 runs (24 atoms): from 10 s (45 k-points, bands at 4 k-points) to 16 s (12 k-points, bands at 55 k-points) on 16 vCPUs, summing to 54 s.", "Our DFT code, HSE06 single point with band energies (24 atoms, 12 k-points, bands at 3 k-points): 2.4 min on 32 vCPUs (Intel Xeon).", "Our DFT code, r²SCAN DFPT Γ-point phonons, permittivity and Born charges with their ground state (24 atoms, 24 k-points, further k-points of its own for the field's response): 94 s on 16 vCPUs (AMD EPYC).", "pydefect, finite-size charge corrections, 6 runs: 2 to 3 s each on 4 vCPUs, summing to 14 s.", "Its runs, timed or not, include those on the perfect crystal, and any on an element, but not those behind its hull of competing phases."]}}